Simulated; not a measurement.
{"formula": "Ba5Ta4O15", "space_group": "P-3m1", "property": "relaxed structure and ground state", "method": {"name": "LDA", "program": "dft", "in_general": "The crystal is relaxed with density functional theory in a plane-wave PAW code, using LDA, the local density approximation, with spin. DFT starts from a learned potential's guess (PET-MAD or PET-OMat) where that lies near the starting structure, and from the starting structure too where the guess goes far. A few collinear magnetic orders are tried wherever a moment survives, and the relaxation keeps the starting symmetry unless such an order lowers it. All this is at 0 K, for perfectly ordered crystals, without zero-point energy, spin–orbit coupling, a Hubbard U or long-range dispersion forces.", "caveats": ["Its PAW files were made for PBE, and in tests two programs' LDA formation energies typically differed by 0.01 eV per atom, and by 0.02 in oxides."]}, "structure": {"cell": {"a": 5.712, "c": 11.631}, "sites": [["Ba", "1a", 0, 0, 0], ["Ba", "2d", "1/3", "2/3", 0.2134], ["Ba", "2d", "1/3", "2/3", 0.5675], ["Ta", "2c", 0, 0, 0.315], ["Ta", "2d", "1/3", "2/3", 0.8958], ["O", "3e", 0.5, 0, 0], ["O", "6i", 0.1656, 0.8344, 0.3881], ["O", "6i", 0.1672, 0.8328, 0.808]], "relaxed_in": "LDA", "starting_structure": "a measured one from the Crystallography Open Database", "before_relaxation": {"space_group": "P-3m1", "cell": {"a": 5.789, "c": 11.82}, "sites": [["Ba", "1a", 0, 0, 0], ["Ba", "2d", "1/3", "2/3", 0.2128], ["Ba", "2d", "1/3", "2/3", 0.5696], ["Ta", "2c", 0, 0, 0.3141], ["Ta", "2d", "1/3", "2/3", 0.8971], ["O", "3e", 0.5, 0, 0], ["O", "6i", 0.1641, 0.8359, 0.3841], ["O", "6i", 0.1679, 0.8321, 0.8078]]}}, "values": {"volume_Å3_per_atom": 13.69, "density_g_per_cm3": 8.34, "formation_energy_eV_per_atom": -3.392, "band_gap_eV": 3.05, "least_direct_gap_eV": 3.07, "magnetic_order": "none"}, "measured": ["Measured at 298 K: a = 5.789 Å and c = 11.820 Å (Hojamberdiev et al., Dalton Transactions, 2016; COD 7039792). The relaxed volume is 4.2% smaller. In the measured cell, the relaxed fractional coordinates put every atom within 0.05 Å of its measured place."], "notes_on_the_results": {"notes": ["Relaxed Ba₅Ta₄O₁₅: space group P-3m1, 24 atoms in the primitive cell, 13.69 Å³ per atom, 8.34 g/cm³", "Neighbours: Ba1 and Ba2 have 12 O at 2.62 to 2.98 Å [BaO₁₂ cuboctahedron]. Ba3 has 12 O (3 at 2.67, 6 at 2.90 and 3 at 3.24 Å) [BaO₁₂ anticuboctahedron]. Ta1 has 6 O (3 at 1.85 and 3 at 2.19 Å) [TaO₆ octahedron, uneven bonds, angles 82 to 100°]. Ta2 has 6 O (3 at 1.93 and 3 at 2.05 Å) [TaO₆ octahedron, angles 88 to 95°]. O1 has 2 Ta at 2.05 Å (180° apart) and 4 Ba (2 at 2.86 and 2 at 2.98 Å). O2 has 1 Ta at 1.85 Å and 4 Ba (1 at 2.62, 1 at 2.67 and 2 at 2.90 Å). O3 has 2 Ta at 1.93 and 2.19 Å (171° apart) and 4 Ba (1 at 2.78, 2 at 2.87 and 1 at 3.24 Å). The shortest Ba–Ta distance is 3.50 Å and Ba–Ba 3.65 Å.", "Formation energy: −3.392 eV per atom, from bcc Ba (space group Im-3m), bcc Ta (space group Im-3m) and O₂ molecules.", "Magnetism: no moments survive from a start with parallel spins.", "Band gap (LDA): 3.05 eV, indirect, from A to Γ. At their nearest, the two edges' k-points lie 0.27 Å⁻¹ apart. The least direct gap is 3.07 eV, at A."]}, "run_times": {"this_calculation": ["LDA single point, 2 runs (24 atoms): 12 s (196 k-points) and 30 s (36 k-points, spin-polarised) on 4 vCPUs.", "LDA relaxation (24 atoms, 36 k-points, 7 steps): 9 s on 4 vCPUs (AMD EPYC).", "LDA single point with band energies (24 atoms, 36 k-points, bands at 51 k-points): 6 s on 16 vCPUs (AMD EPYC).", "LDA single point with band energies (24 atoms, 36 k-points, bands at 14 k-points): 7 s on 4 vCPUs (AMD EPYC).", "Together these used 5.5 vCPU-minutes."]}}